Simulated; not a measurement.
{"formula": "CaPtSi", "space_group": "P2_13", "property": "pair of antisites", "of": {"defect": "Pt and Si on each other's sites", "charge": 0}, "method": {"name": "r²SCAN supercell, relaxed in a fixed cell", "program": "dft", "known_error": "It wasn't checked against measurement; in our tests larger cells changed it by up to 0.52 eV, and may change it by more where the two atoms aren't neighbours or leave their sites."}, "notes": ["Two nearby atoms of unlike elements, from among Ca, Pt and Si, were exchanged in a supercell of 48 atoms that repeats every 11.0 Å, and all atoms were relaxed in the fixed cell.", "The values leave out spin–orbit coupling."], "caution": "The crystal's structure or ground state is in some doubt; see the notes after the results.", "values": {"energy_to_exchange_two_nearby_atoms_eV": 2.47}, "structure": {"cell": {"a": 6.345}, "sites": [["Ca", "4a", 0.124, 0.124, 0.124], ["Pt", "4a", 0.8295, 0.8295, 0.8295], ["Si", "4a", 0.4172, 0.4172, 0.4172]], "relaxed_in": "r²SCAN", "starting_structure": "a calculated one from the Materials Project"}, "ground_state": {"method": "r²SCAN", "program": "dft", "energy_above_hull_meV_per_atom": 0, "magnetic_order": "none"}, "notes_on_the_results": {"notes": ["The cheapest pair that stays exchanged is Pt–Si (2.31 Å), whose exchange takes 2.47 eV.", "The mean distance to the atoms that were nearest to each site goes from 2.31 to 2.31 Å with Si on Pt's site (1 Pt and 2 Si) and from 2.31 to 2.46 Å with Pt on Si's site (1 Si and 2 Pt, which end at 2.24 to 2.57 Å).", "A learned potential (PET-OMat) gave DFT its first guesses, and found no other low minimum by pushing the atoms around this pair, leaving aside any in which it goes back. Also relaxed: Ca–Pt (3.72 Å) from its first guess, 2.50 eV higher; Ca–Pt (3.72 Å) from a pushed guess, 2.67 eV higher. Part of that comparison is only on the relaxation's coarser k-points. Ca–Pt (3.17 Å) and Ca–Pt (3.24 Å) don't count, since on relaxing one of the two atoms goes back to its own site. Ca–Pt (3.72 Å), which is much dearer, fails a check, so its own energy is unsure. Of the 18 atoms over 5.0 Å away, it moves 3 by more than the 0.5 Å that is allowed. The largest such move is Si's 1.09 Å, so the supercell may be too small for it, or the crystal unstable. Further pairs were relaxed only with that potential, which puts Ca–Si (3.22 Å) and Ca–Si (3.20 Å) higher, though it can misrank them.", "The remaining notes are on the crystal's structure and ground state.", "Only estimates put some other structures of this formula higher, so one may still be lower. They rest partly on a stored DFT result in the DFT code's r²SCAN+rVV10, shifted by a fit to the scale of the DFT code's r²SCAN, and partly on a structure that a learned potential relaxed, and DFT didn't."]}, "run_times": {"this_property": ["The learned potential PET-OMat, relaxations of a supercell with an antisite pair, 2 runs (48 atoms): 43 s (5 defect positions) and 52 s (1 defect position) on 16 vCPUs (AMD EPYC).", "r²SCAN relaxation in a fixed cell, 7 runs (48 atoms, 3×3×3 k-mesh): from 59 s (4 steps) to 4.1 min (22 steps) on 16 vCPUs, summing to 14 min.", "r²SCAN single point, 13 runs: from 13 s (12 atoms, 864 k-points) to 5.2 min (48 atoms, 6×6×6 k-mesh) on 16 vCPUs (AMD EPYC), summing to 24 min.", "r²SCAN single point (12 atoms, 108 k-points): 11 s on 4 vCPUs (AMD EPYC).", "Together these used 11 vCPU-hours.", "Its runs, timed or not, include those on the perfect crystal."]}}